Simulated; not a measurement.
{"formula": "SmPd2Al3", "space_group": "P6/mmm", "property": "relaxed structure and ground state", "method": {"name": "vdW-DF-cx", "program": "VASP 6.6.1", "in_general": "The crystal is relaxed with density functional theory in VASP, a plane-wave PAW code, using vdW-DF-cx, a nonlocal van der Waals functional, with spin. DFT starts from a learned potential's guess (PET-MAD or PET-OMat) where that lies near the starting structure, and from the starting structure too where the guess goes far. A few collinear magnetic orders are tried wherever a moment survives, and the relaxation keeps the starting symmetry unless such an order lowers it. All this is at 0 K, for perfectly ordered crystals, without zero-point energy, spin–orbit coupling or a Hubbard U. VASP gives the energies, forces and stresses, and our own optimiser moves the atoms and the cell, with the stress corrected for the finite cutoff.", "caveats": ["Holding 4f in the core can leave false steps in formation energy against La and Lu, which keep it in the valence. We haven't measured them in vdW-DF-cx. A frozen 4f shell overstates the lanthanides' contraction. In our r²SCAN tests against measured cells, insulators' volumes were typically 2% too large with Pr or Nd and 1 to 2% too small with Dy to Tm, against 0.5% too large with Y, La or Lu.", "Our PAW files hold the 4f electrons of Sm in the core, as those of a trivalent ion, so its 4f moments and levels are left out unless a method treats that shell by name."]}, "notes": ["Sm is calculated as trivalent, with its 4f electrons held in the core, so their moment and levels are left out.", "Holding 4f in the core can leave false steps in formation energy against La and Lu, which keep it in the valence. We haven't measured them in vdW-DF-cx. A frozen 4f shell overstates the lanthanides' contraction. In our r²SCAN tests against measured cells, insulators' volumes were typically 2% too large with Pr or Nd and 1 to 2% too small with Dy to Tm, against 0.5% too large with Y, La or Lu."], "values": {"volume_Å3_per_atom": 17.64, "density_g_per_cm3": 6.97, "formation_energy_eV_per_atom": -0.853, "band_gap_eV": 0.0, "magnetic_order_without_4f_moments": "none"}, "structure": {"cell": {"a": 5.388, "c": 4.209}, "sites": [["Sm", "1a", 0, 0, 0], ["Pd", "2c", "1/3", "2/3", 0], ["Al", "3g", 0.5, 0, 0.5]], "relaxed_in": "vdW-DF-cx", "starting_structure": "a measured one from the Crystallography Open Database", "before_relaxation": {"space_group": "P6/mmm", "cell": {"a": 5.413, "c": 4.2}, "sites": [["Sm", "1a", 0, 0, 0], ["Pd", "2c", "1/3", "2/3", 0], ["Al", "3g", 0.5, 0, 0.5]]}}, "measured": ["Measured at an unlisted temperature: a = 5.413 Å and c = 4.200 Å (Physik (Berlin) 186, 661, 1993; COD 1522065). The relaxed volume is 0.7% smaller."], "notes_on_the_results": {"notes": ["Relaxed SmPd₂Al₃: space group P6/mmm, 6 atoms in the primitive cell, 17.64 Å³ per atom, 6.97 g/cm³", "Neighbours: Sm has 6 Pd at 3.11 Å and 12 Al at 3.42 Å. Pd has 6 Al at 2.62 Å, 3 Sm at 3.11 Å and 3 Pd at 3.11 Å. Al has 4 Pd at 2.62 Å, 4 Al at 2.69 Å and 4 Sm at 3.42 Å [icosahedron].", "Formation energy: −0.853 eV per atom, from rhombohedral Sm (space group R-3m), fcc Pd (space group Fm-3m) and fcc Al (space group Fm-3m).", "Magnetism: no moments. No lower state came from starting with parallel spins. Sm's 4f moment is left out, since its 4f electrons are held in the core.", "Band gap (vdW-DF-cx): none, so it is a metal. The density of states at the Fermi level, averaged over about 0.1 eV, is 0.43 per eV per atom."]}, "run_times": {"this_calculation": ["The learned potential PET-OMat, first guess at the structure, which DFT may not use (6 atoms): 8 s on 4 vCPUs (AMD EPYC).", "VASP, vdW-DF-cx single point, 4 runs (6 atoms): from 24 s (80 k-points, spin-polarised, light settings) to 38 s (288 k-points, spin-polarised, light settings) on 16 vCPUs, summing to 2.1 min.", "The learned potential PET-OMat, finite-difference Hessian to precondition DFT's relaxation, 2 runs (6 atoms): 10 to 12 s each on 4 vCPUs (AMD EPYC).", "VASP, vdW-DF-cx relaxation, 2 runs (6 atoms, 3 steps): 64 s (252 k-points) and 90 s (640 k-points) on 16 vCPUs (AMD EPYC).", "VASP, vdW-DF-cx single point with band energies (6 atoms, 640 k-points, bands at 116 k-points): 46 s on 16 vCPUs (AMD EPYC).", "Together these used 89 vCPU-minutes."]}}